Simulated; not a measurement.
{"series": "Ions by the loss of X from TaCl2X2, in the gas", "what_changes": "the ligand X", "about": "These values are gathered from the members' own records, and the series may have further members that aren't given here. A pair of members is compared in the methods that have both. The methods disagree on it if two put it in opposite orders, each by more than any stated margin, and it's otherwise too close to tell if one is within that margin. Signs are counted likewise. A percentage is null where the mean size is within the margin. Agreement between methods doesn't show that they're right.", "quantities": [{"quantity": "the threshold at 0 K of dissociative attachment, with the electron on what is lost, in eV", "methods_and_checks": ["A threshold is the least energy that an electron has to bring for the parts at rest, with no barrier or resonance calculated, and a negative one means that the step gives out energy. Single points in PySCF, in a triple-zeta basis with diffuse functions (quadruple zeta for CCSD(T)), on ωB97X-D3(BJ) structures, with a shared spin–orbit shift and, unless the value is vertical, zero-point energy. A member may never have been made. Each ion has the lowest form that any start reached. Other isomers weren't searched for, and may lie lower. Thresholds of attachment aren't checked against measurements."], "members": [{"member": "e⁻ + TaH2Cl2 → TaHCl2 + H⁻ (X = H)", "ωB97M-V": 2.25, "PBE0-D3(BJ)": 2.29, "r²SCAN-D4": 2.26, "B2GP-PLYP-D3(BJ)": 2.43, "CCSD(T)": 2.25}, {"member": "e⁻ + TaF2Cl2 → TaFCl2 + F⁻ (X = F)", "note": "The triplet of TaFCl2 lies too close to its singlet to be sure of its spin. In ωB97M-V, TaFCl2 is a mixture of spins (⟨S²⟩ is 0.29, against 0.00 for a pure singlet), and no energy is corrected for that.", "ωB97M-V": 2.44, "PBE0-D3(BJ)": 2.58, "r²SCAN-D4": 2.68, "B2GP-PLYP-D3(BJ)": 2.49, "CCSD(T)": 2.43}, {"member": "e⁻ + TaCl2Br2 → TaCl2Br + Br⁻ (X = Br)", "note": "The methods disagree on the spin of TaCl2Br: the singlet is lower in ωB97M-V, by up to 0.04 eV. The relaxed TaCl2Br is taken as the triplet in every method.", "ωB97M-V": 0.47, "PBE0-D3(BJ)": 0.56, "r²SCAN-D4": 0.58, "B2GP-PLYP-D3(BJ)": 0.69, "CCSD(T)": 0.48}], "agreement": {"margin": 0.05, "all methods": {"on_each_member's_sign": {"agree": 3, "disagree": 0}, "on_each_pair's_order": {"agree": 3, "disagree": 0}}, "PBE0-D3(BJ) against ωB97M-V": {"on_each_member's_sign": {"agree": 3, "disagree": 0}, "on_each_pair's_order": {"agree": 3, "disagree": 0}, "mean_difference": 0.09, "mean_absolute_difference_as_percent_of_the_mean_size": 5.2, "mean_absolute_difference_in_changes_between_members_as_percent_of_their_mean_size": 5.1}, "r²SCAN-D4 against ωB97M-V": {"on_each_member's_sign": {"agree": 3, "disagree": 0}, "on_each_pair's_order": {"agree": 3, "disagree": 0}, "mean_difference": 0.12, "mean_absolute_difference_as_percent_of_the_mean_size": 7.0, "mean_absolute_difference_in_changes_between_members_as_percent_of_their_mean_size": 11.7}, "B2GP-PLYP-D3(BJ) against ωB97M-V": {"on_each_member's_sign": {"agree": 3, "disagree": 0}, "on_each_pair's_order": {"agree": 3, "disagree": 0}, "mean_difference": 0.15, "mean_absolute_difference_as_percent_of_the_mean_size": 8.7, "mean_absolute_difference_in_changes_between_members_as_percent_of_their_mean_size": 8.6}, "CCSD(T) against ωB97M-V": {"on_each_member's_sign": {"agree": 3, "disagree": 0}, "on_each_pair's_order": {"agree": 3, "disagree": 0}, "mean_difference": 0.0, "mean_absolute_difference_as_percent_of_the_mean_size": 0.4, "mean_absolute_difference_in_changes_between_members_as_percent_of_their_mean_size": 1.0}}}, {"quantity": "the threshold at 0 K of dissociative ionisation, in eV", "methods_and_checks": ["A threshold is the least energy that an electron has to bring for the parts at rest, with no barrier or resonance calculated, and a negative one means that the step gives out energy. Single points in PySCF, in a triple-zeta basis with diffuse functions (quadruple zeta for CCSD(T)), on ωB97X-D3(BJ) structures, with a shared spin–orbit shift and, unless the value is vertical, zero-point energy. A member may never have been made. Each ion has the lowest form that any start reached. Other isomers weren't searched for, and may lie lower. The check that follows covers only the members that are marked as within it. On 16 measured thresholds of dissociative ionisation (of halomethanes, three hydrides and three carbonyls), ωB97M-V is off by a mean of 0.25 eV (2.1%), which passes the limit of 3% that was set beforehand, as do its trends."], "members": [{"member": "e⁻ + TaH2Cl2 → TaHCl2⁺ + H + 2 e⁻ (X = H)", "ωB97M-V": 10.84, "PBE0-D3(BJ)": 10.69, "r²SCAN-D4": 10.7, "B2GP-PLYP-D3(BJ)": 10.69, "CCSD(T)": 10.82}, {"member": "e⁻ + TaF2Cl2 → TaFCl2⁺ + F + 2 e⁻ (X = F)", "ωB97M-V": 13.64, "PBE0-D3(BJ)": 13.49, "r²SCAN-D4": 13.62, "B2GP-PLYP-D3(BJ)": 13.54, "CCSD(T)": 13.56}, {"member": "e⁻ + TaCl2Br2 → TaCl2Br⁺ + Br + 2 e⁻ (X = Br)", "ωB97M-V": 11.16, "PBE0-D3(BJ)": 11.21, "r²SCAN-D4": 11.2, "B2GP-PLYP-D3(BJ)": 11.21, "CCSD(T)": 11.12}], "agreement": {"margin": 0.05, "all methods": {"on_each_member's_sign": {"agree": 3, "disagree": 0}, "on_each_pair's_order": {"agree": 3, "disagree": 0}}, "PBE0-D3(BJ) against ωB97M-V": {"on_each_member's_sign": {"agree": 3, "disagree": 0}, "on_each_pair's_order": {"agree": 3, "disagree": 0}, "mean_difference": -0.0833, "mean_absolute_difference_as_percent_of_the_mean_size": 1.0, "mean_absolute_difference_in_changes_between_members_as_percent_of_their_mean_size": 7.1}, "r²SCAN-D4 against ωB97M-V": {"on_each_member's_sign": {"agree": 3, "disagree": 0}, "on_each_pair's_order": {"agree": 3, "disagree": 0}, "mean_difference": -0.04, "mean_absolute_difference_as_percent_of_the_mean_size": 0.6, "mean_absolute_difference_in_changes_between_members_as_percent_of_their_mean_size": 6.4}, "B2GP-PLYP-D3(BJ) against ωB97M-V": {"on_each_member's_sign": {"agree": 3, "disagree": 0}, "on_each_pair's_order": {"agree": 3, "disagree": 0}, "mean_difference": -0.0667, "mean_absolute_difference_as_percent_of_the_mean_size": 0.8, "mean_absolute_difference_in_changes_between_members_as_percent_of_their_mean_size": 7.1}, "CCSD(T) against ωB97M-V": {"on_each_member's_sign": {"agree": 3, "disagree": 0}, "on_each_pair's_order": {"agree": 3, "disagree": 0}, "mean_difference": -0.0467, "mean_absolute_difference_as_percent_of_the_mean_size": 0.4, "mean_absolute_difference_in_changes_between_members_as_percent_of_their_mean_size": 2.1}}}, {"quantity": "the threshold at 0 K of dissociative attachment, with the electron on what remains, in eV", "methods_and_checks": ["A threshold is the least energy that an electron has to bring for the parts at rest, with no barrier or resonance calculated, and a negative one means that the step gives out energy. Single points in PySCF, in a triple-zeta basis with diffuse functions (quadruple zeta for CCSD(T)), on ωB97X-D3(BJ) structures, with a shared spin–orbit shift and, unless the value is vertical, zero-point energy. A member may never have been made. Each ion has the lowest form that any start reached. Other isomers weren't searched for, and may lie lower. Thresholds of attachment aren't checked against measurements."], "members": [{"member": "e⁻ + TaH2Cl2 → TaHCl2⁻ + H (X = H)", "note": "The doublet of TaHCl2⁻ lies too close to its quartet to be sure of its spin.", "ωB97M-V": 1.91, "PBE0-D3(BJ)": 1.74, "r²SCAN-D4": 1.85, "B2GP-PLYP-D3(BJ)": 1.93, "CCSD(T)": 1.9}, {"member": "e⁻ + TaF2Cl2 → TaFCl2⁻ + F (X = F)", "ωB97M-V": 4.64, "PBE0-D3(BJ)": 4.66, "r²SCAN-D4": 4.91, "B2GP-PLYP-D3(BJ)": 4.64, "CCSD(T)": 4.52}, {"member": "e⁻ + TaCl2Br2 → TaCl2Br⁻ + Br (X = Br)", "ωB97M-V": 2.17, "PBE0-D3(BJ)": 2.28, "r²SCAN-D4": 2.44, "B2GP-PLYP-D3(BJ)": 2.49, "CCSD(T)": 2.21}], "agreement": {"margin": 0.05, "all methods": {"on_each_member's_sign": {"agree": 3, "disagree": 0}, "on_each_pair's_order": {"agree": 3, "disagree": 0}}, "PBE0-D3(BJ) against ωB97M-V": {"on_each_member's_sign": {"agree": 3, "disagree": 0}, "on_each_pair's_order": {"agree": 3, "disagree": 0}, "mean_difference": -0.0133, "mean_absolute_difference_as_percent_of_the_mean_size": 3.4, "mean_absolute_difference_in_changes_between_members_as_percent_of_their_mean_size": 10.3}, "r²SCAN-D4 against ωB97M-V": {"on_each_member's_sign": {"agree": 3, "disagree": 0}, "on_each_pair's_order": {"agree": 3, "disagree": 0}, "mean_difference": 0.16, "mean_absolute_difference_as_percent_of_the_mean_size": 6.9, "mean_absolute_difference_in_changes_between_members_as_percent_of_their_mean_size": 12.1}, "B2GP-PLYP-D3(BJ) against ωB97M-V": {"on_each_member's_sign": {"agree": 3, "disagree": 0}, "on_each_pair's_order": {"agree": 3, "disagree": 0}, "mean_difference": 0.113, "mean_absolute_difference_as_percent_of_the_mean_size": 3.9, "mean_absolute_difference_in_changes_between_members_as_percent_of_their_mean_size": 11.7}, "CCSD(T) against ωB97M-V": {"on_each_member's_sign": {"agree": 3, "disagree": 0}, "on_each_pair's_order": {"agree": 3, "disagree": 0}, "mean_difference": -0.03, "mean_absolute_difference_as_percent_of_the_mean_size": 1.9, "mean_absolute_difference_in_changes_between_members_as_percent_of_their_mean_size": 5.9}}}]}